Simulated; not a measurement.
{"film": "amorphous In–Ga–Zn oxide (In:Ga:Zn = 2:1:1)", "defect": "an oxygen vacancy", "method": "Plane-wave PAW DFT in VASP 6.6.1, with the potentials In_d, Ga_d_GW, Zn, O and H, at 450 eV, in a periodic amorphous cell of about 72 metal atoms, made self-consistent at the one k-point (¼, ¼, ¼). Each run begins with a rough one in PBEsol, which in a charged cell gives a BRMIX warning, as it starts from neutral atoms. Every run is a single point at a structure that r²SCAN relaxed in our DFT code, in a cell that a learned potential had quenched. A defect's structure is a minimum from a search about one site. It needn't be the lowest there, nor its charge the stable one. The cell has one defect for about 100 O, and a uniform background cancels any charge. Its O are matched to the perfect film's by the least movement, which also names any vacant site, and a distance from the defect is from the nearest of that site and its H. r²SCAN and LAK are meta-GGAs, and HSE06 is a screened hybrid. A hyperfine coupling, as ESR or ENDOR sees it, is between the cell's one unpaired electron and a nucleus, with the atoms at rest, scalar relativity and no spin–orbit coupling. It has an isotropic (Fermi contact) part and a dipolar one, and its principal values include both. The core's polarisation is included for O, and left out for the metals. The nuclear g-factors are 5.586 for ¹H, −0.758 for ¹⁷O, 1.231 for ¹¹⁵In, 1.344 for ⁶⁹Ga and 0.350 for ⁶⁷Zn, from PySCF's table. An atom's spin is that within its own sphere, so the atoms' spins add up to less than one, and H's small sphere holds only about 37% of a neutral H atom's. The spread is the share of the atoms over which the spin lies, by the participation ratio of their spins' sizes. The pattern's standard deviation is that in field of all the ESR lines together, resolved splittings included, from the couplings of all the cell's In, Ga and H, taken as those isotopes, over all directions, at a g of 2 and in a much greater field. It isn't one line's width, and where one nucleus gives most of it, ESR may see separate lines. In, Ga and Zn count as bonded to O within 2.65, 2.35 and 2.5 Å, and to H within 2.45, 2.2 and 2.25, and H to O within 1.3.", "film's_making": "The film is modelled by 8 cubic, periodic and stoichiometric cells of 171 atoms, with no surface and no hydrogen of their own. A learned potential cooled each from a melt, at 10 K/ps from 1,900 to 700 K, at no pressure. r²SCAN relaxed the cells to zero pressure, though a cube keeps a shear stress of about 1 GPa, and aged them: it put a vacancy (neutral, and +2) or a proton at each O, or a hydride beside each metal atom, relaxed, undid that and relaxed again, and kept any form that was over 0.04 eV lower with no O–O or metal–metal bond. A wider search can still find lower ones. A sputtered or ALD film isn't made so, and its structure may differ.", "known_errors": "Such a form is almost never the stable one, and many sites have none. Of about 2,100, 99% lay over the mean of the two neighbouring charges in HSE06, and a neutral H atom by 1.7 to 3.2 eV. In eight small radicals in r²SCAN, each element's largest principal values were on average within 3% of those of PySCF with all electrons. In another, whose spin lies in a p orbital of O, r²SCAN's isotropic part there was 50% too large, and HSE06's 4%. At a Zn with spin in its d shell, the core's term that is left out can exceed the isotropic coupling. In six defects' cells in r²SCAN, four k-points moved the largest isotropic coupling by at most 3%, though in three the gap closed, so a larger cell, which wasn't tried, might not hold the electron so. LAK's and HSE06's values are at r²SCAN's structure, and would differ at their own. No second code has repeated a film.", "lab_check": "Against the largest principal values at ten nuclei, of interstitial Zn in ZnSe, H in CaF₂, muonium in MgO and the radicals ZnH, GaO and InO, HSE06's median miss was 5%, with eight within 30%, which passes our bars of 15% and three quarters. r²SCAN's was 5%, and LAK's 6%. But the only Ga and In among them, in GaO and InO, were 46 and 68% too small in HSE06, 30 and 44% in r²SCAN, and 10 and 12% in LAK. We found no measured coupling of a vacancy, or in a film.", "series": "Hyperfine couplings: oxygen vacancies in amorphous In–Ga–Zn oxide (In:Ga:Zn = 2:1:1)", "cell": {"name": "cell 3, site 146", "atoms_with_no_defect": "In36 Ga18 Zn18 O99", "side_Å": 13.0, "film's_density_g/cm³": 6.1}, "charge": "+1", "metals_about_the_vacant_site_in_the_perfect_film": "InGaZn", "atoms_within_4_Å_of_the_defect_or_described_below,_by_their_numbers_in_this_cell,_xyz_in_Å": "the vacant site: 0.00 0.00 0.00; Zn 64: 1.62 0.34 -0.31; Ga 46: -0.48 -1.10 1.55; O 102: -1.22 -1.64 -0.10; In 4: -0.54 2.07 -0.40; O 161: -2.40 1.37 -0.01; Ga 44: -0.89 -1.86 -1.90; O 141: 0.22 -0.03 2.96; O 90: 2.60 -1.29 -0.75; O 112: -0.02 2.48 1.67; O 136: -0.52 1.67 -2.53; O 128: 0.94 -2.34 1.92; O 83: 0.39 -1.24 -3.08; O 147: 1.42 3.00 -0.74; O 135: 3.18 1.06 0.62; O 84: 2.41 0.99 -2.19; O 159: -2.14 -1.39 2.37; Zn 70: 2.09 -2.78 0.28; Zn 62: -3.34 0.42 -1.45; O 76: -2.40 -1.02 -2.61; Ga 42: 1.20 1.91 -3.19; In 19: 1.30 1.75 3.28; In 5: -1.43 3.60 3.02", "about_this_form": ["In r²SCAN this form's highest filled level lies over the conduction edge or within 0.6 eV of it, so in a larger cell the band may take its electrons."], "electrons": "one more than O²⁻, OH⁻, H⁻ and H₂ need", "spin's_spread": {"r²SCAN": 0.058, "LAK": 0.052, "HSE06": 0.05}, "atom_with_the_most_spin_in_its_sphere": {"r²SCAN": "Zn 64", "LAK": "Zn 64", "HSE06": "Zn 64"}, "nuclei,_which_are_any_H_and_the_atoms_with_the_most_spin_or_contact_density": [{"nucleus": "⁶⁷Zn of atom 64", "neighbours": "O at 1.95, 1.95 and 2.14 Å; nearest metal In at 2.77 Å", "from_the_defect_Å": 1.69, "in_the_perfect_film": "O at 1.86, 1.91, 1.98 and 2.11 Å; nearest metal Zn at 2.72 Å", "moved_from_there_Å": 0.28, "spin_in_s,_p_and_d": {"r²SCAN": "0.101 0.074 -0.008", "LAK": "0.111 0.081 -0.013", "HSE06": "0.107 0.074 -0.006"}, "isotropic_coupling_MHz": {"r²SCAN": 464, "LAK": 487, "HSE06": 473}, "principal_values_MHz": {"r²SCAN": [452, 454, 486], "LAK": [474, 475, 511], "HSE06": [461, 462, 497]}}, {"nucleus": "¹¹⁵In of atom 4", "neighbours": "O at 2.03, 2.17, 2.18, 2.18 and 2.20 Å; nearest metal Zn at 2.77 Å", "from_the_defect_Å": 2.17, "in_the_perfect_film": "O at 2.03, 2.14, 2.17, 2.19, 2.21 and 2.22 Å; nearest metal Zn at 3.03 Å", "moved_from_there_Å": 0.06, "spin_in_s,_p_and_d": {"r²SCAN": "0.017 0.028 0.016", "LAK": "0.015 0.031 0.015", "HSE06": "0.023 0.031 0.016"}, "isotropic_coupling_MHz": {"r²SCAN": 471, "LAK": 425, "HSE06": 590}, "principal_values_MHz": {"r²SCAN": [430, 432, 550], "LAK": [381, 384, 512], "HSE06": [544, 546, 679]}}, {"nucleus": "¹⁷O of atom 102", "neighbours_(and_how_many_O_each_metal_has)": "Ga at 1.85 Å (4 O), Ga at 1.89 Å (4 O), In at 2.40 Å (6 O)", "from_the_defect_Å": 2.05, "in_the_perfect_film": "Ga at 1.87 Å (4 O), Zn at 2.04 Å (5 O), Ga at 2.21 Å (5 O), In at 2.31 Å (6 O)", "moved_from_there_Å": 0.76, "spin_in_s,_p_and_d": {"r²SCAN": "0.005 0.042 0.000", "LAK": "0.005 0.048 0.000", "HSE06": "0.005 0.039 0.000"}, "isotropic_coupling_MHz": {"r²SCAN": -40.3, "LAK": -41.3, "HSE06": -40.6}, "principal_values_MHz": {"r²SCAN": [-31.8, -32.0, -57.0], "LAK": [-32.6, -32.7, -58.6], "HSE06": [-32.3, -32.5, -56.9]}}, {"nucleus": "¹⁷O of atom 112", "neighbours_(and_how_many_O_each_metal_has)": "In at 2.17 Å (5 O), In at 2.21 Å (5 O), In at 2.21 Å (5 O), In at 2.25 Å (6 O)", "from_the_defect_Å": 2.99, "in_the_perfect_film": "In at 2.17 Å (6 O), In at 2.18 Å (5 O), In at 2.19 Å (5 O), In at 2.24 Å (6 O)", "moved_from_there_Å": 0.06, "spin_in_s,_p_and_d": {"r²SCAN": "0.004 0.040 0.000", "LAK": "0.004 0.041 0.000", "HSE06": "0.004 0.038 0.000"}, "isotropic_coupling_MHz": {"r²SCAN": -30.8, "LAK": -31.8, "HSE06": -33.3}, "principal_values_MHz": {"r²SCAN": [-22.9, -23.1, -46.5], "LAK": [-24.1, -24.4, -47.0], "HSE06": [-25.5, -25.7, -48.6]}}, {"nucleus": "⁶⁹Ga of atom 46", "neighbours": "O at 1.87, 1.89, 1.90 and 1.92 Å; nearest metal In at 3.06 Å", "from_the_defect_Å": 1.97, "in_the_perfect_film": "O at 1.84, 1.87, 1.92, 1.99 and 2.21 Å; nearest metal Zn at 2.94 Å", "moved_from_there_Å": 0.19, "spin_in_s,_p_and_d": {"r²SCAN": "0.005 0.008 0.006", "LAK": "0.003 0.005 0.007", "HSE06": "0.005 0.009 0.006"}, "isotropic_coupling_MHz": {"r²SCAN": 93, "LAK": 57, "HSE06": 92}, "principal_values_MHz": {"r²SCAN": [84, 86, 110], "LAK": [48, 49, 74], "HSE06": [82, 84, 109]}}, {"nucleus": "¹¹⁵In of atom 5", "neighbours": "O at 2.16, 2.21, 2.22, 2.24, 2.25 and 2.29 Å; nearest metal Ga at 3.13 Å", "from_the_defect_Å": 4.91, "in_the_perfect_film": "O at 2.19, 2.20, 2.21, 2.22, 2.24 and 2.27 Å; nearest metal Zn at 3.23 Å", "moved_from_there_Å": 0.09, "spin_in_s,_p_and_d": {"r²SCAN": "0.002 0.001 0.001", "LAK": "0.001 0.001 0.001", "HSE06": "0.002 0.001 0.001"}, "isotropic_coupling_MHz": {"r²SCAN": 51.0, "LAK": 38.3, "HSE06": 44.7}, "principal_values_MHz": {"r²SCAN": [49.5, 49.8, 53.6], "LAK": [36.7, 37.0, 41.1], "HSE06": [43.2, 43.5, 47.4]}}], "ESR_pattern's_standard_deviation_mT": {"whole": {"r²SCAN": 50.3, "LAK": 45.0, "HSE06": 61.9}, "without_the_nucleus_that_adds_most": {"r²SCAN": 12.9, "LAK": 8.7, "HSE06": 11.0}}, "run_times": ["r²SCAN single point with spin, and hyperfine couplings, in VASP (170 atoms): 2,680 s on 16 vCPUs (AMD EPYC).", "LAK single point with spin, and hyperfine couplings, in VASP (170 atoms): 1,505 s on 16 vCPUs (Intel Xeon).", "HSE06 single point with spin, and hyperfine couplings, in VASP (170 atoms): 3,445 s on 32 vCPUs (Intel Xeon)."]}